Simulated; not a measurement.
{"pair": "Zn–Ga", "atomic_numbers": [30, 31], "series": ["Short-range repulsion between Zn and another atom", "Short-range repulsion between Ga and another atom"], "about": "The energy of two neutral atoms as they're pushed together, over that of the separate atoms in the same method. It sets how an ion scatters and slows in plasma etching, sputtering and implantation. Each value is that of the lowest electronic state found with the nuclei at rest. A real collision can be too fast to stay in that state, and can eject electrons, and in a solid the neighbours change the last few eV.", "method": "All-electron calculations in PySCF, spin-unrestricted, with scalar relativity (spin-free X2C), Gaussian nuclei, density fitting and no spin–orbit coupling. The basis is Dyall's uncontracted all-electron triple-zeta one, to which we added even-tempered diffuse functions, and d and f functions in its gaps. It has no counterpoise correction. Of the functionals, r²SCAN is the main one, and only ωB97M-V has a term for dispersion.", "search": "At each distance r²SCAN searched the spins and the numbers of filled σ, π, δ and φ orbitals, in the like double-zeta basis, with real orbitals and the symmetry C2v. It moved one electron at a time, tried the neighbouring distances' configurations and orbitals, and tried opposite spins on the two atoms. The other methods ranked up to twelve of its configurations within 2 eV of its lowest, in that basis. Its own lowest few and each of theirs were then run in the triple-zeta basis, where each method gives its lowest. They all start from r²SCAN's orbitals, so they can miss a state that it puts higher or lacks, as where Hartree–Fock would part the two spins further, or slide into another of the same symmetry. No solution's stability was tested, so one may be a saddle point, and too high. For each free atom, up to eight within 2 eV were run in every method. A d-block atom was also run from every high-spin filling of its s and d orbitals, and of their hybrids. Under about 100 eV, Hartree–Fock then made a like search of its own for the pair, and gives the lower of its two results. MP2 and CCSD(T) weren't run on that search's states.", "correlated_methods": "CCSD(T) is unrestricted MP2 in the triple-zeta basis, plus the difference between CCSD(T) and MP2 in the double-zeta one, without its highest empty orbitals. For the pair it's the lowest over the configurations that are lowest in r²SCAN, ωB97M-V or MP2. A run with an amplitude over 0.6 has broken down, and isn't counted, for the pair or for an atom. CCSD(T) also needs the same Hartree–Fock determinant in both bases. So under 100 eV it isn't given where a jump in the difference between their MP2 correlation energies suggests otherwise, as at about 0.2% of points. MP2 and CCSD(T) correlate the outer 25 of the 61 electrons, and are given only at distances where a gap still lies between those and the rest. In MP2 tests of four heavy pairs that freeze shallow shells, that raised the repulsion by up to 4% at 20 to 110 eV, and by up to 16% at a few eV.", "formulas": "ZBL, Kr–C and Molière aren't calculations of this pair. They're the general screened Coulomb formulas that simulators of sputtering and implantation use, with the last two on Firsov's screening length, as in SDTrimSP's manual (Mutzke et al., report IPP 2019-02).", "numerical_checks": "A sample of 89 pairs was searched again, about twice as widely. Atoms with open d shells are the hardest to search, and there is one such atom in 39 of those pairs, and two in 14. Of the sample's 1845 distances, the second search was over 0.05 eV lower at 5 (at worst by 0.08 eV, for Mg–La at 2.2 Å, or 4% of its energy of 2.11 eV), and the first at 4 (at worst by 0.12 eV, for Br–Zr at 2 Å, or 7.1% of its energy of -1.67 eV). At 24 test geometries of 12 pairs, a much finer grid, exact integrals on the same density, and dropping fewer nearly dependent functions each moved r²SCAN's repulsion by at most 0.004 eV, and at most 0.7%.", "lab_check": "This sort of pair hasn't been checked against measurements, which we have only for pairs of noble gases. Pairs of noble gases missed our check against 26 curves of 14 pairs, which were fitted to the scattering of fast beams between 1954 and 1974, and mostly come from one review (Leonas, Sov. Phys. Usp. 15, 266 (1973)). At the middles of those curves, from 0.4 to 78 eV, r²SCAN's closest approach is off by a mean 5.4% (the mark was 5%, the signed mean is +3.7% and the worst 13%), CCSD(T)'s by 5.4% and the ZBL formula's by 9.7%. In its changes between pairs, of a mean 0.61 Å, r²SCAN is off by 21% (the mark was a third), with the right sign in 219 of the 222 over 0.1 Å.", "doubts": ["Some of these results are doubtful; see the notes after them."], "free_atoms_in_r²SCAN": {"Zn": {"spin": 0, "highest_filled_level_eV": -6.22}, "Ga": {"spin": 1, "highest_filled_level_eV": -3.18}}, "energies_eV": [{"distance_Å": 0.25, "r²SCAN": 9562.1, "LDA": 9542.6, "PBE0": 9557.4, "ωB97M-V": 9562.4, "Hartree–Fock": 9565.1, "ZBL": 9793.1, "Kr–C": 9718.8, "Molière": 9705.6}, {"distance_Å": 0.3, "r²SCAN": 6269.9, "LDA": 6254.8, "PBE0": 6266.2, "ωB97M-V": 6270.6, "Hartree–Fock": 6270.6, "ZBL": 6355.8, "Kr–C": 6358.5, "Molière": 6569.0}, {"distance_Å": 0.35, "r²SCAN": 4202.3, "LDA": 4191.2, "PBE0": 4199.3, "ωB97M-V": 4203.1, "Hartree–Fock": 4201.0, "ZBL": 4305.1, "Kr–C": 4331.6, "Molière": 4653.3}, {"distance_Å": 0.4, "r²SCAN": 2838.5, "LDA": 2830.6, "PBE0": 2836.5, "ωB97M-V": 2839.6, "Hartree–Fock": 2835.5, "ZBL": 3015.2, "Kr–C": 3043.2, "Molière": 3404.0}, {"distance_Å": 0.45, "r²SCAN": 1988.0, "LDA": 1982.1, "PBE0": 1986.6, "ωB97M-V": 1989.1, "Hartree–Fock": 1984.7, "ZBL": 2169.3, "Kr–C": 2191.4, "Molière": 2548.7}, {"distance_Å": 0.5, "r²SCAN": 1442.5, "LDA": 1437.9, "PBE0": 1442.1, "ωB97M-V": 1444.4, "Hartree–Fock": 1441.3, "ZBL": 1595.5, "Kr–C": 1610.7, "Molière": 1941.3}, {"distance_Å": 0.6, "r²SCAN": 807.4, "LDA": 803.4, "PBE0": 807.7, "ωB97M-V": 809.4, "Hartree–Fock": 810.4, "ZBL": 908.9, "Kr–C": 914.3, "Molière": 1168.0}, {"distance_Å": 0.7, "r²SCAN": 468.6, "LDA": 465.8, "PBE0": 469.0, "ωB97M-V": 470.2, "Hartree–Fock": 470.2, "MP2": 470.6, "CCSD(T)": 470.3, "ZBL": 545.5, "Kr–C": 546.5, "Molière": 726.5}, {"distance_Å": 0.8, "r²SCAN": 281.0, "LDA": 279.2, "PBE0": 281.8, "ωB97M-V": 282.4, "Hartree–Fock": 282.6, "MP2": 282.6, "CCSD(T)": 282.5, "ZBL": 340.3, "Kr–C": 339.6, "Molière": 462.1}, {"distance_Å": 0.9, "r²SCAN": 170.4, "LDA": 168.8, "PBE0": 171.5, "ωB97M-V": 172.1, "Hartree–Fock": 172.8, "MP2": 171.1, "CCSD(T)": 171.1, "ZBL": 218.8, "Kr–C": 217.4, "Molière": 298.9}, {"distance_Å": 1.0, "r²SCAN": 101.2, "LDA": 100.1, "PBE0": 102.0, "ωB97M-V": 102.6, "Hartree–Fock": 102.4, "MP2": 101.1, "CCSD(T)": 101.5, "ZBL": 144.1, "Kr–C": 142.3, "Molière": 195.8}, {"distance_Å": 1.1, "r²SCAN": 61.64, "LDA": 60.91, "PBE0": 62.45, "ωB97M-V": 63.0, "Hartree–Fock": 62.73, "MP2": 61.56, "CCSD(T)": 62.01, "ZBL": 96.97, "Kr–C": 94.79, "Molière": 129.5}, {"distance_Å": 1.2, "r²SCAN": 38.58, "LDA": 38.05, "PBE0": 39.35, "ωB97M-V": 39.85, "Hartree–Fock": 39.7, "MP2": 38.58, "CCSD(T)": 39.04, "ZBL": 66.45, "Kr–C": 63.99, "Molière": 86.43}, {"distance_Å": 1.3, "r²SCAN": 24.67, "LDA": 24.27, "PBE0": 25.41, "ωB97M-V": 25.86, "Hartree–Fock": 25.86, "MP2": 24.75, "CCSD(T)": 25.22, "ZBL": 46.29, "Kr–C": 43.66, "Molière": 58.07}, {"distance_Å": 1.4, "r²SCAN": 16.04, "LDA": 15.43, "PBE0": 16.72, "ωB97M-V": 17.11, "Hartree–Fock": 17.25, "MP2": 16.17, "CCSD(T)": 16.65, "ZBL": 32.75, "Kr–C": 30.04, "Molière": 39.25}, {"distance_Å": 1.5, "r²SCAN": 10.43, "LDA": 9.729, "PBE0": 11.03, "ωB97M-V": 11.27, "Hartree–Fock": 11.74, "MP2": 10.73, "CCSD(T)": 10.9, "ZBL": 23.49, "Kr–C": 20.81, "Molière": 26.67}, {"distance_Å": 1.6, "r²SCAN": 6.654, "LDA": 6.017, "PBE0": 7.196, "ωB97M-V": 7.423, "Hartree–Fock": 8.149, "MP2": 6.918, "CCSD(T)": 7.204, "ZBL": 17.07, "Kr–C": 14.5, "Molière": 18.2}, {"distance_Å": 1.8, "r²SCAN": 2.485, "LDA": 1.967, "PBE0": 2.913, "ωB97M-V": 3.127, "Hartree–Fock": 4.198, "MP2": 2.745, "CCSD(T)": 2.984, "ZBL": 9.328, "Kr–C": 7.132, "Molière": 8.571}, {"distance_Å": 2.0, "r²SCAN": 0.636, "LDA": 0.219, "PBE0": 0.964, "ωB97M-V": 1.171, "Hartree–Fock": 2.047, "MP2": 0.891, "CCSD(T)": 1.07, "ZBL": 5.301, "Kr–C": 3.558, "Molière": 4.087}, {"distance_Å": 2.2, "r²SCAN": -0.147, "LDA": -0.488, "PBE0": 0.095, "ωB97M-V": 0.293, "Hartree–Fock": 1.002, "MP2": 0.101, "CCSD(T)": 0.22, "ZBL": 3.11, "Kr–C": 1.794, "Molière": 1.969}, {"distance_Å": 2.4, "r²SCAN": -0.429, "LDA": -0.715, "PBE0": -0.255, "ωB97M-V": -0.074, "Hartree–Fock": 0.51, "MP2": -0.168, "CCSD(T)": -0.131, "ZBL": 1.87, "Kr–C": 0.913, "Molière": 0.956}], "closest_approach": {"about": "The turning point of a head-on collision with that energy in the centre-of-mass frame, by interpolating each method's energies.", "values": [{"energy_eV": 1, "distance_Å": {"r²SCAN": 1.945, "LDA": 1.889, "PBE0": 1.994, "ωB97M-V": 2.028, "Hartree–Fock": 2.2, "MP2": 1.982, "CCSD(T)": 2.011, "ZBL": 2.657, "Kr–C": 2.373, "Molière": 2.388}, "formulas'_errors_in_%_of_r²SCAN's_distance": {"ZBL": 36.7, "Kr–C": 22.0, "Molière": 22.8}, "of_the_methods_but_Hartree–Fock": {"spread_in_%_of_r²SCAN's_distance": 7.2, "against_ZBL": "all stop the atoms closer together"}}, {"energy_eV": 3, "distance_Å": {"r²SCAN": 1.764, "LDA": 1.731, "PBE0": 1.794, "ωB97M-V": 1.809, "Hartree–Fock": 1.895, "MP2": 1.782, "CCSD(T)": 1.799, "ZBL": 2.214, "Kr–C": 2.05, "Molière": 2.084}, "formulas'_errors_in_%_of_r²SCAN's_distance": {"ZBL": 25.5, "Kr–C": 16.2, "Molière": 18.1}, "of_the_methods_but_Hartree–Fock": {"spread_in_%_of_r²SCAN's_distance": 4.5, "against_ZBL": "all stop the atoms closer together"}}, {"energy_eV": 10, "distance_Å": {"r²SCAN": 1.51, "LDA": 1.494, "PBE0": 1.523, "ωB97M-V": 1.529, "Hartree–Fock": 1.543, "MP2": 1.516, "CCSD(T)": 1.521, "ZBL": 1.776, "Kr–C": 1.704, "Molière": 1.759}, "formulas'_errors_in_%_of_r²SCAN's_distance": {"ZBL": 17.7, "Kr–C": 12.9, "Molière": 16.5}, "of_the_methods_but_Hartree–Fock": {"spread_in_%_of_r²SCAN's_distance": 2.3, "against_ZBL": "all stop the atoms closer together"}}, {"energy_eV": 30, "distance_Å": {"r²SCAN": 1.256, "LDA": 1.253, "PBE0": 1.261, "ωB97M-V": 1.265, "Hartree–Fock": 1.265, "MP2": 1.256, "CCSD(T)": 1.26, "ZBL": 1.426, "Kr–C": 1.4, "Molière": 1.469}, "formulas'_errors_in_%_of_r²SCAN's_distance": {"ZBL": 13.6, "Kr–C": 11.5, "Molière": 17.0}, "of_the_methods_but_Hartree–Fock": {"spread_in_%_of_r²SCAN's_distance": 1.0, "against_ZBL": "all stop the atoms closer together"}}, {"energy_eV": 100, "distance_Å": {"r²SCAN": 1.002, "LDA": 1.0, "PBE0": 1.004, "ωB97M-V": 1.005, "Hartree–Fock": 1.005, "MP2": 1.002, "CCSD(T)": 1.003, "ZBL": 1.092, "Kr–C": 1.087, "Molière": 1.164}, "formulas'_errors_in_%_of_r²SCAN's_distance": {"ZBL": 9.0, "Kr–C": 8.4, "Molière": 16.1}, "of_the_methods_but_Hartree–Fock": {"spread_in_%_of_r²SCAN's_distance": 0.5, "against_ZBL": "all stop the atoms closer together"}}, {"energy_eV": 300, "distance_Å": {"r²SCAN": 0.787, "LDA": 0.786, "PBE0": 0.787, "ωB97M-V": 0.788, "Hartree–Fock": 0.788, "MP2": 0.788, "CCSD(T)": 0.788, "ZBL": 0.828, "Kr–C": 0.827, "Molière": 0.899}, "formulas'_errors_in_%_of_r²SCAN's_distance": {"ZBL": 5.2, "Kr–C": 5.1, "Molière": 14.2}, "of_the_methods_but_Hartree–Fock": {"spread_in_%_of_r²SCAN's_distance": 0.3, "against_ZBL": "all stop the atoms closer together"}}, {"energy_eV": 1000, "distance_Å": {"r²SCAN": 0.562, "LDA": 0.561, "PBE0": 0.562, "ωB97M-V": 0.562, "Hartree–Fock": 0.562, "ZBL": 0.582, "Kr–C": 0.583, "Molière": 0.632}, "formulas'_errors_in_%_of_r²SCAN's_distance": {"ZBL": 3.6, "Kr–C": 3.8, "Molière": 12.5}, "of_the_methods_but_Hartree–Fock": {"spread_in_%_of_r²SCAN's_distance": 0.2, "against_ZBL": "all stop the atoms closer together"}}, {"energy_eV": 3000, "distance_Å": {"r²SCAN": 0.3927, "LDA": 0.3923, "PBE0": 0.3926, "ωB97M-V": 0.3927, "Hartree–Fock": 0.3925, "ZBL": 0.4007, "Kr–C": 0.4021, "Molière": 0.4214}, "formulas'_errors_in_%_of_r²SCAN's_distance": {"ZBL": 2.1, "Kr–C": 2.4, "Molière": 7.3}, "of_the_methods_but_Hartree–Fock": {"spread_in_%_of_r²SCAN's_distance": 0.1, "against_ZBL": "all stop the atoms closer together"}}]}, "momentum_transfer_cross_section": {"about": "The classical scattering integral of 1 − cos θ over the impact area, at that energy in the centre-of-mass frame, by our own quadrature. A calculated curve counts only where it's positive, so the pair's attraction is left out. The nuclear stopping is the energy that the moving atom loses to one at rest, integrated over the impact area, and so is that area times half its loss in a head-on collision. It's for the elements' mean masses, and leaves out electronic stopping.", "values": [{"energy_eV": 100, "area_Å²": {"r²SCAN": 3.62, "LDA": 3.61, "PBE0": 3.63, "ωB97M-V": 3.64, "MP2": 3.61, "CCSD(T)": 3.62, "ZBL": 4.41, "Kr–C": 4.35, "Molière": 4.92}, "formulas'_errors_in_%_of_r²SCAN's_area": {"ZBL": 21.9, "Kr–C": 20.2, "Molière": 35.9}, "nuclear_stopping": {"Zn on Ga": {"energy_in_the_laboratory_eV": 194, "eV_Å²": {"r²SCAN": 350.0, "ZBL": 427.0}}, "Ga on Zn": {"energy_in_the_laboratory_eV": 207, "eV_Å²": {"r²SCAN": 373.0, "ZBL": 455.0}}}}, {"energy_eV": 300, "area_Å²": {"r²SCAN": 2.31, "LDA": 2.3, "PBE0": 2.31, "ωB97M-V": 2.32, "MP2": 2.31, "CCSD(T)": 2.31, "ZBL": 2.61, "Kr–C": 2.6, "Molière": 3.05}, "formulas'_errors_in_%_of_r²SCAN's_area": {"ZBL": 12.9, "Kr–C": 12.7, "Molière": 31.9}, "nuclear_stopping": {"Zn on Ga": {"energy_in_the_laboratory_eV": 581, "eV_Å²": {"r²SCAN": 671.0, "ZBL": 757.0}}, "Ga on Zn": {"energy_in_the_laboratory_eV": 620, "eV_Å²": {"r²SCAN": 715.0, "ZBL": 807.0}}}}, {"energy_eV": 1000, "area_Å²": {"r²SCAN": 1.25, "LDA": 1.24, "PBE0": 1.25, "ωB97M-V": 1.25, "ZBL": 1.34, "Kr–C": 1.35, "Molière": 1.6}, "formulas'_errors_in_%_of_r²SCAN's_area": {"ZBL": 7.9, "Kr–C": 8.3, "Molière": 28.4}, "nuclear_stopping": {"Zn on Ga": {"energy_in_the_laboratory_eV": 1938, "eV_Å²": {"r²SCAN": 1210.0, "ZBL": 1300.0}}, "Ga on Zn": {"energy_in_the_laboratory_eV": 2066, "eV_Å²": {"r²SCAN": 1290.0, "ZBL": 1390.0}}}}, {"energy_eV": 3000, "area_Å²": {"r²SCAN": 0.63, "LDA": 0.629, "PBE0": 0.63, "ωB97M-V": 0.631, "ZBL": 0.668, "Kr–C": 0.672, "Molière": 0.767}, "formulas'_errors_in_%_of_r²SCAN's_area": {"ZBL": 5.9, "Kr–C": 6.6, "Molière": 21.7}, "nuclear_stopping": {"Zn on Ga": {"energy_in_the_laboratory_eV": 5813, "eV_Å²": {"r²SCAN": 1830.0, "ZBL": 1940.0}}, "Ga on Zn": {"energy_in_the_laboratory_eV": 6199, "eV_Å²": {"r²SCAN": 1950.0, "ZBL": 2070.0}}}}]}, "electronic_states": {"about": "In r²SCAN. The screening is the energy as a share of the bare nuclei's repulsion. The spin is the excess of electrons with one spin over those with the other, or 2S. Where S² is well over S(S + 1), the determinant mixes several spin states, and its spin needn't be the true ground state's. Other methods' spins are given where their lowest configuration's differs. A dipole is positive if the second atom's end is. The next configuration's energy is over the lowest's, and is given only where one that was run lies within 1 eV. It has to differ in its numbers of σ, π, δ or φ electrons, or of doubly filled orbitals.", "values": [{"distance_Å": 0.25, "screening": 0.179, "electrons": "25 σ, 24 π, 12 δ", "spin": 1, "S²": 0.75, "highest_filled_level_eV": -6.88, "dipole_D": -0.55, "next_configuration_eV": 0.74, "starts_tried": 7}, {"distance_Å": 0.3, "screening": 0.14, "electrons": "26 σ, 24 π, 11 δ", "spin": 1, "S²": 0.75, "highest_filled_level_eV": -6.94, "dipole_D": 0.08, "starts_tried": 9}, {"distance_Å": 0.35, "screening": 0.11, "electrons": "27 σ, 24 π, 10 δ", "spin": 3, "S²": 3.75, "highest_filled_level_eV": -4.11, "dipole_D": 0.0, "next_configuration_eV": 0.94, "starts_tried": 17}, {"distance_Å": 0.4, "screening": 0.0848, "electrons": "27 σ, 24 π, 10 δ", "spin": 3, "S²": 3.75, "highest_filled_level_eV": -3.09, "dipole_D": 0.03, "spin_in_other_methods": {"ωB97M-V": 1}, "next_configuration_eV": 0.24, "starts_tried": 21}, {"distance_Å": 0.45, "screening": 0.0668, "electrons": "28 σ, 24 π, 9 δ", "spin": 1, "S²": 0.75, "highest_filled_level_eV": -3.31, "dipole_D": 0.31, "next_configuration_eV": 0.24, "starts_tried": 19}, {"distance_Å": 0.5, "screening": 0.0539, "electrons": "27 σ, 26 π, 8 δ", "spin": 3, "S²": 3.75, "highest_filled_level_eV": -3.29, "dipole_D": 0.87, "starts_tried": 19}, {"distance_Å": 0.6, "screening": 0.0362, "electrons": "26 σ, 27 π, 8 δ", "spin": 1, "S²": 0.75, "highest_filled_level_eV": -5.45, "dipole_D": 0.41, "starts_tried": 8}, {"distance_Å": 0.7, "screening": 0.0245, "electrons": "25 σ, 28 π, 8 δ", "spin": 1, "S²": 0.76, "highest_filled_level_eV": -7.27, "dipole_D": 0.03, "starts_tried": 7}, {"distance_Å": 0.8, "screening": 0.0168, "electrons": "25 σ, 28 π, 8 δ", "spin": 1, "S²": 0.76, "highest_filled_level_eV": -7.0, "dipole_D": -0.18, "next_configuration_eV": 0.58, "starts_tried": 7}, {"distance_Å": 0.9, "screening": 0.0114, "electrons": "27 σ, 26 π, 8 δ", "spin": 3, "S²": 3.75, "highest_filled_level_eV": -5.21, "dipole_D": 0.25, "next_configuration_eV": 0.13, "starts_tried": 14}, {"distance_Å": 1.0, "screening": 0.00755, "electrons": "27 σ, 26 π, 8 δ", "spin": 3, "S²": 3.75, "highest_filled_level_eV": -5.76, "dipole_D": 0.13, "starts_tried": 12}, {"distance_Å": 1.1, "screening": 0.00506, "electrons": "27 σ, 26 π, 8 δ", "spin": 3, "S²": 3.76, "highest_filled_level_eV": -5.66, "dipole_D": 0.09, "starts_tried": 11}, {"distance_Å": 1.2, "screening": 0.00346, "electrons": "27 σ, 26 π, 8 δ", "spin": 3, "S²": 3.76, "highest_filled_level_eV": -5.37, "dipole_D": 0.01, "next_configuration_eV": 0.86, "starts_tried": 11}, {"distance_Å": 1.3, "screening": 0.00239, "electrons": "27 σ, 26 π, 8 δ", "spin": 3, "S²": 3.76, "highest_filled_level_eV": -5.14, "dipole_D": -0.09, "next_configuration_eV": 0.49, "starts_tried": 12}, {"distance_Å": 1.4, "screening": 0.00168, "electrons": "27 σ, 26 π, 8 δ", "spin": 3, "S²": 3.76, "highest_filled_level_eV": -4.95, "dipole_D": -0.21, "spin_in_other_methods": {"LDA": 1, "ωB97M-V": 1}, "next_configuration_eV": 0.16, "starts_tried": 13}, {"distance_Å": 1.5, "screening": 0.00117, "electrons": "28 σ, 25 π, 8 δ", "spin": 1, "S²": 0.76, "highest_filled_level_eV": -4.73, "dipole_D": -0.14, "spin_in_other_methods": {"Hartree–Fock": 3}, "next_configuration_eV": 0.14, "starts_tried": 12}, {"distance_Å": 1.6, "screening": 0.000795, "electrons": "28 σ, 25 π, 8 δ", "spin": 1, "S²": 0.76, "highest_filled_level_eV": -4.56, "dipole_D": -0.24, "spin_in_other_methods": {"Hartree–Fock": 3}, "next_configuration_eV": 0.41, "starts_tried": 12}, {"distance_Å": 1.8, "screening": 0.000334, "electrons": "28 σ, 25 π, 8 δ", "spin": 1, "S²": 0.76, "highest_filled_level_eV": -4.26, "dipole_D": -0.37, "spin_in_other_methods": {"Hartree–Fock": 3}, "next_configuration_eV": 0.91, "starts_tried": 12}, {"distance_Å": 2.0, "screening": 9.5e-05, "electrons": "28 σ, 25 π, 8 δ", "spin": 1, "S²": 0.76, "highest_filled_level_eV": -4.01, "dipole_D": -0.43, "starts_tried": 12}, {"distance_Å": 2.2, "screening": -2.42e-05, "electrons": "28 σ, 25 π, 8 δ", "spin": 1, "S²": 0.76, "highest_filled_level_eV": -3.81, "dipole_D": -0.43, "next_configuration_eV": 0.92, "starts_tried": 12}, {"distance_Å": 2.4, "screening": -7.69e-05, "electrons": "28 σ, 25 π, 8 δ", "spin": 1, "S²": 0.76, "highest_filled_level_eV": -3.64, "dipole_D": -0.4, "next_configuration_eV": 0.64, "starts_tried": 11}]}, "convergence_with_the_basis": [{"distance_Å": 0.4, "r²SCAN_eV": {"double_zeta": 2894.9, "triple_zeta": 2838.5, "quadruple_zeta": 2833.8}, "triple_over_quadruple_in_%": 0.2}, {"distance_Å": 0.8, "r²SCAN_eV": {"double_zeta": 284.2, "triple_zeta": 281.0, "quadruple_zeta": 280.8}, "triple_over_quadruple_in_%": 0.1}, {"distance_Å": 1.3, "r²SCAN_eV": {"double_zeta": 24.85, "triple_zeta": 24.67, "quadruple_zeta": 24.62}, "triple_over_quadruple_in_%": 0.2}, {"distance_Å": 1.8, "r²SCAN_eV": {"double_zeta": 2.533, "triple_zeta": 2.485, "quadruple_zeta": 2.471}, "triple_over_quadruple_in_%": 0.6}], "against_VASP": {"about": "How close VASP's PAW files can come. These are other runs than those above: r²SCAN without spin and with Fermi smearing of 0.3 eV, for the pair and its atoms, so that both codes treat spin and occupations alike. The values are free energies. VASP had its PBE-made files, a cubic box of 11 Å and the stated cutoff. Its error is against PySCF with all electrons, and includes those of its frozen cores, its overlapping spheres, its cutoff and its box, and that of PySCF's basis. The box's reached 3.5% in tests with Cs, at 3 eV. VASP's error is given as a percentage only where the all-electron repulsion is over 3 eV. A null is a run that didn't converge or finish, as VASP's may not where its spheres overlap far.", "values": [{"distance_Å": 0.9, "all_electrons_eV": 170.5, "VASP_eV": {"Zn and Ga at 400 eV": 81.82, "Zn and Ga_d at 400 eV": 155.5, "Zn_sv_GW and Ga_sv_GW at 900 eV": 197.5}, "error_in_%": {"Zn and Ga at 400 eV": -52.0, "Zn and Ga_d at 400 eV": -8.8, "Zn_sv_GW and Ga_sv_GW at 900 eV": 15.9}}, {"distance_Å": 1.0, "all_electrons_eV": 101.9, "VASP_eV": {"Zn and Ga at 400 eV": 48.83, "Zn and Ga_d at 400 eV": 93.15, "Zn_sv_GW and Ga_sv_GW at 900 eV": 106.2}, "error_in_%": {"Zn and Ga at 400 eV": -52.1, "Zn and Ga_d at 400 eV": -8.6, "Zn_sv_GW and Ga_sv_GW at 900 eV": 4.2}}, {"distance_Å": 1.1, "all_electrons_eV": 62.39, "VASP_eV": {"Zn and Ga at 400 eV": 29.78, "Zn and Ga_d at 400 eV": 57.77, "Zn_sv_GW and Ga_sv_GW at 900 eV": 61.25}, "error_in_%": {"Zn and Ga at 400 eV": -52.3, "Zn and Ga_d at 400 eV": -7.4, "Zn_sv_GW and Ga_sv_GW at 900 eV": -1.8}}, {"distance_Å": 1.2, "all_electrons_eV": 39.17, "VASP_eV": {"Zn and Ga at 400 eV": 19.29, "Zn and Ga_d at 400 eV": 37.2, "Zn_sv_GW and Ga_sv_GW at 900 eV": 38.08}, "error_in_%": {"Zn and Ga at 400 eV": -50.7, "Zn and Ga_d at 400 eV": -5.0, "Zn_sv_GW and Ga_sv_GW at 900 eV": -2.8}}, {"distance_Å": 1.3, "all_electrons_eV": 25.03, "VASP_eV": {"Zn and Ga at 400 eV": 13.53, "Zn and Ga_d at 400 eV": 24.57, "Zn_sv_GW and Ga_sv_GW at 900 eV": 24.65}, "error_in_%": {"Zn and Ga at 400 eV": -46.0, "Zn and Ga_d at 400 eV": -1.8, "Zn_sv_GW and Ga_sv_GW at 900 eV": -1.5}}, {"distance_Å": 1.4, "all_electrons_eV": 16.14, "VASP_eV": {"Zn and Ga at 400 eV": 10.05, "Zn and Ga_d at 400 eV": 16.35, "Zn_sv_GW and Ga_sv_GW at 900 eV": 16.1}, "error_in_%": {"Zn and Ga at 400 eV": -37.7, "Zn and Ga_d at 400 eV": 1.3, "Zn_sv_GW and Ga_sv_GW at 900 eV": -0.3}}, {"distance_Å": 1.5, "all_electrons_eV": 10.4, "VASP_eV": {"Zn and Ga at 400 eV": 7.549, "Zn and Ga_d at 400 eV": 10.78, "Zn_sv_GW and Ga_sv_GW at 900 eV": 10.46}, "error_in_%": {"Zn and Ga at 400 eV": -27.4, "Zn and Ga_d at 400 eV": 3.7, "Zn_sv_GW and Ga_sv_GW at 900 eV": 0.5}}, {"distance_Å": 1.6, "all_electrons_eV": 6.64, "VASP_eV": {"Zn and Ga at 400 eV": 5.493, "Zn and Ga_d at 400 eV": 6.963, "Zn_sv_GW and Ga_sv_GW at 900 eV": 6.692}, "error_in_%": {"Zn and Ga at 400 eV": -17.3, "Zn and Ga_d at 400 eV": 4.9, "Zn_sv_GW and Ga_sv_GW at 900 eV": 0.8}}, {"distance_Å": 1.8, "all_electrons_eV": 2.482, "VASP_eV": {"Zn and Ga at 400 eV": 2.359, "Zn and Ga_d at 400 eV": 2.586, "Zn_sv_GW and Ga_sv_GW at 900 eV": 2.49}}, {"distance_Å": 2.0, "all_electrons_eV": 0.637, "VASP_eV": {"Zn and Ga at 400 eV": 0.599, "Zn and Ga_d at 400 eV": 0.657, "Zn_sv_GW and Ga_sv_GW at 900 eV": 0.637}}, {"distance_Å": 2.2, "all_electrons_eV": -0.152, "VASP_eV": {"Zn and Ga at 400 eV": -0.173, "Zn and Ga_d at 400 eV": -0.15, "Zn_sv_GW and Ga_sv_GW at 900 eV": -0.153}}]}, "notes_on_the_results": {"doubts": ["At 0.9 Å a coupled-cluster amplitude is over 0.25, so one determinant describes the pair poorly, and MP2 and CCSD(T) are less sure there."]}, "run_times": ["a free atom's levels in PySCF, in r²SCAN and then Hartree–Fock, to choose its frozen core, 2 runs (1 atoms): 3 s each on 16 vCPUs (AMD EPYC).", "all-electron runs of a free atom in PySCF: a search of its configurations in r²SCAN, and then LDA, PBE0, ωB97M-V, Hartree–Fock, MP2 and CCSD(T), 2 runs (1 atoms): 11 to 23 s each on 16 vCPUs (AMD EPYC).", "all-electron runs of the pair at each distance in PySCF: a search of its configurations in r²SCAN, and then LDA, PBE0, ωB97M-V, Hartree–Fock, MP2 and CCSD(T) (2 atoms): 1,549 s on 32 vCPUs (AMD EPYC).", "a search of the pair's configurations, in all-electron Hartree–Fock in PySCF (2 atoms): 444 s on 16 vCPUs (Intel Xeon).", "all-electron r²SCAN single points without spin in PySCF, of the pair and its atoms (2 atoms): 92 s on 16 vCPUs (AMD EPYC)."]}